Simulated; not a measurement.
{"formula": "MgV4O8", "space_group": "Cm", "property": "magnetic ground state among collinear orders", "method": {"name": "r²SCAN+U (U = 1 eV on V)", "program": "dft", "known_error": "On oxides and halides with a U in our tests, it told rightly whether a magnet has a net moment or is an antiferromagnet in 158 of 184, missed measured ordered moments by 0.3 μB on average, and gave an order to 10 of 11 that really have none."}, "notes": ["The moments are spins alone, and a site's is that within a sphere whose radius is about 0.4 of its atom's shortest bond.", "A label such as V1 counts that element's sites, in the structure's order.", "In our tests on oxides, the gap in r²SCAN with a U missed measured ones by 0.5 eV on average, and was about as often too wide as too narrow."], "caution": "Some of these results are doubtful; see the notes after them.", "structure": {"cell": {"a": 14.23, "b": 2.949, "c": 9.357, "beta": 130.43}, "sites": [["Mg", "2a", 0, 0, 0], ["V", "2a", 0.0177, 0, 0.7065], ["V", "2a", 0.2921, 0, 0.6287], ["V", "2a", 0.5063, 0, 0.3622], ["V", "2a", 0.8086, 0, -0.0023], ["O", "2a", 0.1303, 0, 0.4539], ["O", "2a", 0.2013, 0, 0.9057], ["O", "2a", 0.4544, 0, 0.1013], ["O", "2a", 0.5038, 0, 0.8539], ["O", "2a", 0.5191, 0, 0.5754], ["O", "2a", 0.8118, 0, 0.7911], ["O", "2a", 0.8348, 0, 0.5507], ["O", "2a", 0.8807, 0, 0.2384]], "relaxed_in": "r²SCAN+U (U = 1 eV on V)", "starting_structure": "a calculated one from the Materials Project"}, "values": {"magnetic_order": "ferromagnetic", "kind_of_order_is_decided_in_this_method": true, "net_moment_μB_per_formula_unit": 6.0, "magnetisation_T": 0.47, "site_moments_μB": {"V1": 1.44, "V2": 0.92, "V3": 1.44, "V4": 0.9, "O1": -0.08, "O2": -0.04, "O5": -0.07, "O6": -0.04, "O7": -0.04, "O8": -0.08}, "list_of_orders": [{"order": "parallel spins", "energy_meV_per_magnetic_atom": 0}, {"order": "spins opposed in none of the V1–V1 pairs at 2.95 Å, none of the V3–V4 pairs at 3.05 Å, all of the V1–V2 pairs at 3.16 Å, none of the V2–V3 pairs at 3.43 Å, none of the V1–V4 pairs at 3.48 Å and none of the V2–V4 pairs at 3.62 Å", "energy_meV_per_magnetic_atom": 5.0}, {"order": "spins opposed in none of the V1–V1 pairs at 2.95 Å, all of the V3–V4 pairs at 3.05 Å, none of the V1–V2 pairs at 3.16 Å, none of the V2–V3 pairs at 3.43 Å, none of the V1–V4 pairs at 3.48 Å and none of the V2–V4 pairs at 3.62 Å", "energy_meV_per_magnetic_atom": 12.6}, {"order": "spins opposed in all of the V1–V1 pairs at 2.95 Å, half of the V3–V4 pairs at 3.05 Å, half of the V1–V2 pairs at 3.16 Å, half of the V2–V3 pairs at 3.43 Å, half of the V1–V4 pairs at 3.48 Å and half of the V2–V4 pairs at 3.62 Å", "energy_meV_per_magnetic_atom": 42}]}, "ground_state": {"method": "r²SCAN+U", "program": "dft", "energy_above_hull_meV_per_atom": 95}, "notes_on_the_results": {"notes": ["By their coarse meshes of k-points, the list's energies can be several meV off.", "Another structure of this formula, one from the Materials Project in space group C2/m, lies 28 meV per atom below the crystal.", "This is the lowest state found from 37 collinear starts. The list's distances and energies, per V, are from rougher runs with fewer k-points, on the structure relaxed from parallel spins. With the two compared states relaxed and with the full k-points, the best other state lies 4.7 meV per V higher. The list leaves out further states, from +14.9 up.", "The electrons with a U may settle in several states, and this is the lowest that a search found in this cell."]}}